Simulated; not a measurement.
{"formula": "Cs2MnF4", "space_group": "I4/mmm", "property": "relaxed structure and formation energy", "method": {"name": "r²SCAN+U (U = 1.7 eV on Mn)", "program": "dft", "known_error": "On oxides and halides with a U in our tests, it missed measured formation enthalpies by 0.03 eV per atom and volumes by 1% on average. Its competing phases and elements may have used any of our builds. Put on one zero, their energies agreed within 0.13 meV per atom in nine of ten, but about one magnetic run in fifty ended in another state."}, "notes": ["A learned potential took the relaxation's first steps, and DFT finished it. No distortion of lower symmetry was looked for, except any that an order of spins or orbitals brings, so the crystal may be unstable against one.", "The hull is built from a list of measured and predicted phases of these elements, in the same method. Most of those were relaxed by a learned potential and then loosely by DFT, which in a few left the potential's cell as it was.", "The energies of the metals with a U, and of O₂, F₂ and Cl₂, each have a shift that is fitted to measured formation enthalpies.", "In our tests on fluorides of Cr and Co, the method favoured the metal's higher valence by about 0.2 eV per metal atom, which bears on the energy above the hull.", "A label such as F1 counts that element's sites, in the structure's order.", "The formation energy is relative to bcc Cs, Mn's fitted energy and F₂'s fitted energy.", "The relaxed crystal is itself among the listed phases, one from the Materials Project.", "Its gap is called direct or indirect in the zone of the magnetic cell, which is twice as large as the crystal's primitive cell and folds its bands.", "In our tests on five chlorides and bromides, the gap in r²SCAN with a U was up to 1.5 eV too narrow. We have tested no fluoride, whose gap may be several eV too narrow.", "r²SCAN+U can choose the wrong magnetic order, or give one to a crystal that really has none."], "values": {"formation_energy_eV_per_atom": -3.004, "energy_above_hull_meV_per_atom": 0, "band_gap_eV": 4.25, "gap_is_direct": false, "least_direct_gap_eV": 4.33, "density_g_per_cm3": 4.76, "volume_Å3_per_atom": 19.76, "magnetic_order": "antiferromagnetic", "kind_of_order_is_decided_in_this_method": true, "net_moment_μB_per_formula_unit": 0.0, "dimensions_of_bonding": 3, "is_polar": false, "nearest_neighbours_Å": {"Mn–F": 2.1, "Cs–F": 3.07}, "neighbours": {"Cs": "9 F at 3.07 Å", "Mn": "6 F (2 at 2.10 and 4 at 2.17 Å) [MnF₆ octahedron]", "F1": "2 Mn at 2.17 Å (180° apart) and 4 Cs at 3.07 Å", "F2": "1 Mn at 2.10 Å and 5 Cs at 3.07 Å"}, "shortest_distances_of_other_pairs_Å": {"Cs–Mn": 3.76}, "lowest_mixture_of_other_formulas": [{"formula": "Cs3Mn2F7", "space_group": "I4/mmm", "share_of_atoms": 0.857, "formation_energy_eV_per_atom": -3.011, "structure_is_by_analogy": true}, {"formula": "CsF", "space_group": "Fm-3m", "share_of_atoms": 0.143, "formation_energy_eV_per_atom": -2.867, "structure_is_from": "the Materials Project"}], "energy_above_that_mixture_meV_per_atom": -14}, "structure": {"cell": {"a": 4.341, "c": 14.683}, "sites": [["Cs", "4e", 0, 0, 0.3517], ["Mn", "2a", 0, 0, 0], ["F", "4c", 0, 0.5, 0], ["F", "4e", 0, 0, 0.1428]], "relaxed_in": "r²SCAN+U (U = 1.7 eV on Mn)", "before_relaxation": {"source": "a calculated one from the Materials Project", "space_group": "I4/mmm", "cell": {"a": 4.333, "c": 14.637}, "sites": [["Cs", "4e", 0, 0, 0.3515], ["Mn", "2a", 0, 0, 0], ["F", "4c", 0, 0.5, 0], ["F", "4e", 0, 0, 0.1427]]}}, "notes_on_the_results": {"notes": ["Through its 6 F, Mn shares corners with 4 Mn (Mn–F–Mn 180°). That count leaves out Cs.", "Learned potentials relaxed some other structures of this formula and put them higher, and DFT didn't calculate them. The nearest are in space groups Cmcm and P4_322, and are estimated to lie about 70 and 80 meV per atom higher.", "Occupations of the d shells' natural orbitals, out of 1 for each spin, with U = 1.7 eV on Mn: Mn, majority 1.00 × 3, 0.99 × 2 and minority 0.08, 0.07, 0.03 × 2, 0.02."]}, "run_times": {"relaxation_and_ground_state": ["r²SCAN+U single point, 9 runs (spin-polarised): from 4 s (7 atoms, 64 k-points) to 28 s (14 atoms, 144 k-points) on 4 vCPUs, summing to 83 s.", "r²SCAN+U relaxation (7 atoms, 64 k-points, spin-polarised, 6 steps): 8 s on 4 vCPUs (AMD EPYC).", "r²SCAN+U single point with band energies, 2 runs (14 atoms, 144 k-points, spin-polarised): 13 s (bands at 64 k-points) and 19 s (bands at 33 k-points) on 16 vCPUs.", "Together these used 15 vCPU-minutes."]}}